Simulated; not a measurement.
{"formula": "TlUSe2Cl", "space_group": "P2_1/m", "property": "effective masses", "method": {"name": "r²SCAN+rVV10 without spin–orbit coupling or phonons, as the bare bands' conductivity masses, averaged over each edge's carriers at 300 K", "program": "The DFT code and BoltzTraP2 26.3.1"}, "notes": ["A carrier's mass is the harmonic mean over directions.", "The distance to the next band is the least at one k-point, among the states within 0.1 eV of the edge.", "The moments are held in their order, which a real crystal may have lost at 300 K. Another order, even of nearly the same energy, can halve or double a heavy mass.", "Values are capped at 50 mₑ. A heavier mass is only rough, and the interpolation's noise can make it far too light.", "In reality an actinide's 5f bands are much changed by spin–orbit coupling and by correlation, which are left out, so the figures for any edge that is made of them are only a rough guide.", "The remaining notes are on the crystal's structure and ground state.", "A partly filled 5f shell has several states in r²SCAN, and a calculation can end in one that is up to 0.1 eV per atom above the lowest, with another gap and another ranking of the magnetic orders.", "The ground state's moments on uranium are the spins alone, without the orbital moments that spin–orbit coupling brings. The real moments on uranium, and their order, may be quite different, or they may vanish.", "r²SCAN puts the filled 5f levels of uranium too high and the empty ones too low, so the real gap may be much wider than r²SCAN's. The ground state leaves out spin–orbit coupling, which may narrow or close its gap.", "r²SCAN+rVV10 can choose the wrong magnetic order, or give one to a crystal that really has none."], "caution": "Some of these results are doubtful; see the notes after them.", "values": {"electron_mass_mₑ": 7.8, "electron_masses_by_direction_mₑ": {"along b": 3.3, "at 3° from [101]": 13, "along [10−1]": "over 50"}, "electron_density_of_states_mass_mₑ": 7.9, "effective_density_of_conduction_states_at_300_K_per_cm3": 5.6e+20, "distance_to_the_next_conduction_band_of_its_spin_eV": 0.0, "hole_mass_mₑ": 2.7, "hole_masses_by_direction_mₑ": {"along b": 0.91, "at 12° from [10−1]": "over 50", "at 11° from [101]": "over 50"}, "hole_density_of_states_mass_mₑ": 5.6, "effective_density_of_valence_states_at_300_K_per_cm3": 3.3e+20, "distance_to_the_next_valence_band_of_its_spin_eV": 0.01}, "structure": {"cell": {"a": 8.725, "b": 4.202, "c": 8.899, "beta": 105.82}, "sites": [["Tl", "2e", 0.1887, 0.25, 0.2501], ["U", "2e", 0.686, 0.25, 0.1631], ["Se", "2e", 0.116, 0.25, 0.8737], ["Se", "2e", 0.5403, 0.25, 0.8307], ["Cl", "2e", 0.7986, 0.25, 0.4626]], "relaxed_in": "r²SCAN+rVV10", "starting_structure": "a calculated one from the Alexandria database"}, "ground_state": {"method": "r²SCAN+rVV10", "program": "dft", "energy_above_hull_meV_per_atom": 29, "magnetic_order": "antiferromagnetic"}, "notes_on_the_results": {"notes": ["Those differ slightly, which adds to the error of any difference between the runs, and can by itself fail a check.", "Electrons: 3.32 mₑ along b, 13.2 at 3° from [101] and 110 along [10−1], with a harmonic mean of 7.77. Their density-of-states mass, with all bands and valleys, is 7.94 mₑ. At the edge's own wavevector, the next band of its spin lies 0.02 eV higher. Among the states within 0.1 eV of the edge, that vertical distance falls to zero.", "Holes: 0.91 mₑ along b, 98 at 12° from [10−1] and 520 at 11° from [101], with a harmonic mean of 2.70. Their density-of-states mass, with all bands and valleys, is 5.58 mₑ. At the edge's own wavevector, the next band of its spin lies 0.04 eV lower. Among the states within 0.1 eV of the edge, that vertical distance falls to about 0.01 eV.", "The gap of these bands, 0.49 eV, is well under HSE06's, 2.34, so their edges may be other states than the real ones, or have other shapes.", "The magnetic cell is twice as large as the crystal's primitive cell. That folds the bands, so the next band can be the same one, brought from another wavevector.", "The remaining notes are on the crystal's structure and ground state.", "The crystal's relaxation moved far from the starting structure.", "Against the structure on which the magnetic orders were first compared, the lowest one's relaxation strains the crystal by up to 1.9%."], "on_the_method": {"known_error": "We have no test on magnets or on bands as narrow as its electrons', whose masses depend strongly on the functional, and whose real carriers often hop as small polarons."}}, "run_times": {"this_property": ["r²SCAN+rVV10 single point with band energies (20 atoms, 72 k-points, bands at 28 k-points, spin-polarised): 42 s on 16 vCPUs (AMD EPYC).", "r²SCAN+rVV10 single point with band energies, 6 runs (20 atoms, 72 k-points, spin-polarised): from 1.7 min (bands at 2 k-points) to 6.9 min (bands at 159 k-points) on 16 vCPUs, summing to 28 min.", "BoltzTraP2, band interpolation and Boltzmann transport (20 atoms, 16 bands, 357 irreducible k-points): 5 s on 4 vCPUs (AMD EPYC).", "Together these used 7.6 vCPU-hours."]}}